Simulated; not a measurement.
{"formula": "Ca4As2S", "space_group": "I-42d", "property": "dielectric response", "method": {"name": "r²SCAN perturbation theory, at 0 K", "program": "dft", "known_error": "In our tests against measurements, in r²SCAN, electronic permittivities of main-group and closed-shell compounds were typically 4% too high (65 crystals), and static ones under 20 were 4% off (85, mostly measured at room temperature)."}, "notes": ["The indices and the reflectance, at normal incidence, hold well below the gap and above the vibrations, and the polarisability is by Clausius and Mossotti's relation. A single permittivity is a mean over directions, and the single index and the reflectance follow from the mean electronic permittivity. The principal indices are listed lowest first, and the birefringence is their spread.", "Tensors have x along a and y in the plane of a and b, and a Born tensor is that of the atom at its site's listed position, with a row for each direction of the field.", "The listed frequencies are harmonic, at Γ and transverse, with each degenerate set given once. Stability away from Γ wasn't calculated.", "The static permittivity is for a cell that keeps its shape, so it leaves out any part from a piezoelectric strain.", "The remaining notes are on the crystal's structure and ground state.", "The gap in r²SCAN is typically 20 to 30% too narrow, by our tests."], "caution": "Some of these results are doubtful; see the notes after them.", "values": {"static_permittivity": 19.4, "electronic_permittivity": 7.2, "ionic_permittivity": 12.2, "refractive_index": 2.68, "principal_refractive_indices": [2.674, 2.674, 2.705], "birefringence": 0.031, "reflectance_below_the_gap": 0.209, "electronic_polarisability_Å3_per_formula_unit": 27.7, "static_permittivity_tensor": [[17.4, 0, 0], [0, 17.4, 0], [0, 0, 23.5]], "electronic_permittivity_tensor": [[7.15, 0, 0], [0, 7.15, 0], [0, 0, 7.32]], "born_charges_e": [{"site": "Ca", "mean": 2.24, "tensor": [[2.36, -0.16, -0.19], [-0.13, 2.09, 0.03], [-0.14, 0.04, 2.26]]}, {"site": "As", "mean": -3.05, "tensor": [[-2.94, 0, 0], [0, -3.09, 0.17], [0, 0.11, -3.12]]}, {"site": "S", "mean": -2.84, "tensor": [[-2.85, -0.06, 0], [0.06, -2.85, 0], [0, 0, -2.81]]}], "infrared_active_frequencies_cm-1": [83, 85, 101, 107, 120, 143, 165, 180, 191, 196, 200, 203, 210, 216, 243], "permittivity_that_each_adds": [2.05, 0.11, 0.55, 1.23, 2.24, 0.27, 1.26, 0.5, 1.15, 0.38, 0.54, 0.49, 1.23, 0.14, 0.09], "other_optical_frequencies_cm-1": [93, 94, 109, 134, 141, 142, 177, 181, 203, 208, 211, 231, 232, 255], "highest_polar_longitudinal_frequency_cm-1": 279}, "structure": {"cell": {"a": 8.803, "c": 8.877}, "sites": [["Ca", "16e", 0.0694, 0.1849, 0.3102], ["As", "8d", 0.3679, 0.25, 0.125], ["S", "4a", 0, 0, 0]], "relaxed_in": "r²SCAN", "starting_structure": "a calculated one from the Alexandria database"}, "ground_state": {"method": "r²SCAN", "program": "dft", "energy_above_hull_meV_per_atom": 17, "magnetic_order": "none"}, "notes_on_the_results": {"notes": ["The k-mesh may be coarse for the vibrations. It wasn't refined further, since a small error in their forces would change the static permittivity by under 4%.", "Of the 12.2 that the ions add to the mean permittivity, 2.24 comes from the vibration at 120 cm⁻¹ (kinetic energy 69% As and 27% Ca), 2.05 from that at 83 cm⁻¹ (36% As, 34% S and 30% Ca) and 1.26 from that at 165 cm⁻¹ (51% Ca, 29% As and 20% S). The polar vibrations' mean frequency, weighted by what each adds and taken over inverse squares, is 124 cm⁻¹.", "The lowest optical vibration's kinetic energy is 36% As, 34% S and 30% Ca, and the highest one's 97% Ca."]}, "run_times": {"this_property": ["r²SCAN DFPT Γ-point phonons, permittivity and Born charges with their ground state (14 atoms, 45 k-points, further k-points of its own for the field's response): 41 s on 16 vCPUs (AMD EPYC)."]}}